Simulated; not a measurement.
{"formula": "Sn2S3", "space_group": "Pnma", "property": "surface energy and band edges", "of": {"face": "(1 0 0)", "termination": "Sn (out of SnS), with S (out of SnS) at 1.27 Å, S at 1.74 Å, Sn (out of SnS) at 2.83 Å, S (out of SnS) at 4.12 Å and SnS at 4.48 Å beneath it as cut"}, "method": {"name": "r²SCAN+rVV10 on a slab, with HSE06 for the band edges that are marked so", "program": "dft", "known_error": "In our tests on ten faces, ionisation energies were on average 0.4 eV off in HSE06 and 0.8 in r²SCAN, and up to 1.1 and 1.7 too low (MgO), and seven faces' affinities 0.3 and 0.4 eV off on average, and up to 0.9 and 1.2; the surface energy is untested."}, "notes": ["Layers, chains or molecules can stay where the learned potential left them, with forces under the limit, so the outer atoms' moves are unsure.", "The cut isn't flat, but goes round some atoms.", "The cut breaks only long contacts, 3.8 Sn–S (3.17 Å) per nm², for the two new faces together.", "The slab is bare and stoichiometric. A learned potential (PET-OMat) chose its cut and starting positions, from which r²SCAN+rVV10 relaxed it, with its middle held. A reconstruction may have been missed.", "The values leave out spin–orbit coupling."], "caution": "The crystal's structure or ground state is in some doubt; see the notes after the results.", "structure": {"cell": {"a": 8.974, "b": 3.758, "c": 14.083}, "sites": [["Sn", "4c", 0.0213, 0.25, 0.1683], ["Sn", "4c", 0.163, 0.25, 0.5517], ["S", "4c", 0.0199, 0.25, 0.3935], ["S", "4c", 0.1633, 0.25, 0.996], ["S", "4c", 0.2844, 0.25, 0.7122]], "relaxed_in": "r²SCAN+rVV10", "starting_structure": "a measured one from the Crystallography Open Database", "slab": {"atoms": 60, "thickness_A": 26.9, "surface_cell": {"a": 3.76, "b": 14.08, "gamma": 90.0}}}, "values": {"surface_energy_J_per_m2": 0.34, "ionisation_energy_eV": 4.79, "electron_affinity_eV": 3.98, "ionisation_energy_hse06_eV": 4.96, "electron_affinity_hse06_eV": 3.72, "gap_at_face_eV": 0.82, "tensile_surface_stress_averaged_over_directions_N_per_m": 0.5, "outer_atoms_move_out_from_slab_middle_A": {"Sn": -0.01}}, "measured": ["The measured ionisation energy is 4.66 eV, by x-ray photoemission, on a single crystal (Whittles et al., Chemistry of Materials, 2016).", "A measured value depends on the face, and on how clean and flat the surface was.", "Measured on Sn2S3 (Pnma): electron affinity 3.56 eV (single crystal, 300 K, XPS and IPES).", "Measured on Sn2S3 (Pnma): ionisation energy 4.66 eV (single crystal, 300 K, XPS)."], "ground_state": {"method": "r²SCAN+rVV10", "program": "dft", "energy_above_hull_meV_per_atom": 0, "magnetic_order": "none"}, "notes_on_the_results": {"notes": ["The remaining notes are on the crystal's structure and ground state.", "At its size, the gap in r²SCAN+rVV10 is typically 20 to 40% too narrow, by our tests, and can be under half the real one."]}, "run_times": {"this_property": ["The learned potential PET-OMat, first guess at the structure, which DFT may not use (20 atoms): 15 s on 4 vCPUs (AMD EPYC).", "The learned potential PET-OMat, screening and relaxations of candidate slabs, 3 runs (at most 128 atoms): from 56 s (1 face) to 7.1 min (13 faces) on 16 vCPUs (AMD EPYC), summing to 9.4 min.", "r²SCAN+rVV10 relaxation in a fixed cell, 6 runs (cell with vacuum): from 51 s (20 atoms, 18 k-points, 3 steps) to 10 min (60 atoms, 12 k-points, 3 steps) on 16 vCPUs (AMD EPYC), summing to 25 min.", "r²SCAN+rVV10 single point, 11 runs: from 8 s (20 atoms, 96 k-points) to 5.4 min (60 atoms, 16 k-points, cell with vacuum) on 16 vCPUs, summing to 17 min.", "r²SCAN+rVV10 single point (20 atoms, 10 k-points, cell with vacuum): 35 s on 4 vCPUs (AMD EPYC).", "r²SCAN+rVV10 single point with band energies, 3 runs (cell with vacuum): from 3.4 min (40 atoms, 32 k-points, bands at 26 k-points) to 7.4 min (60 atoms, 16 k-points, bands at 21 k-points) on 16 vCPUs, summing to 15 min.", "r²SCAN+rVV10 single point with band energies, 2 runs (20 atoms, bands at 1 k-point): 20 s (32 k-points) and 56 s (42 k-points) on 4 vCPUs (AMD EPYC).", "HSE06 single point with band energies (20 atoms, 32 k-points, bands at 4 k-points): 2.8 min on 32 vCPUs (AMD EPYC).", "HSE06 single point, 3 runs (cell with vacuum): from 4.5 min (20 atoms, 10 k-points) to 17 min (40 atoms, 10 k-points) on 16 vCPUs (AMD EPYC), summing to 30 min.", "Together these used 27 vCPU-hours.", "These runs were for 3 cuts of its faces together."]}}